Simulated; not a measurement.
{"formula": "V1.5Cr1.5S4", "space_group": "C2/m", "property": "random alloy", "of": {"alloy": "(V1-xCrx)3S4", "x": 0.5}, "method": {"name": "r²SCAN on a special quasirandom cell of 56 atoms, at 0 K and without the entropy of mixing; the gap is HSE06's without spin–orbit coupling, from that cell's highest filled level to its lowest empty one", "program": "The DFT code, and icet 4.0 for the arrangement", "known_error": "In our tests on 44 magnetic insulators of 3d metals, HSE06 missed the measured gap, mostly an edge of absorption, by 0.7 eV on average, and was usually too wide."}, "notes": ["Those differ slightly, which adds to the error of any difference between the runs, and can by itself fail a check.", "The gap is that of one small arrangement, whose outermost levels may lie on a few atoms, so it can differ in a larger cell.", "In our tests on small cells of metals, the k-points left errors of up to 4 meV per atom in the mixing energy. That couldn't be checked here, and the error may be larger.", "Without a U, r²SCAN's gap in a compound with moments on an open d shell can be several times too narrow, or missing.", "HSE06 can hold up the moments of an open d shell, and open a false gap in a compound that is really a metal, or make a real gap far too wide.", "r²SCAN can choose the wrong magnetic order for an end member, or give one to a crystal that really has none.", "The distances are means over each shared site's 6 nearest atoms.", "V is spread evenly over 2 kinds of site, though real atoms may prefer one.", "The formation energy is relative to antiferromagnetic bcc Cr, bcc V and orthorhombic S₈.", "Our list of phases has no other structure of this formula, so none was compared."], "values": {"band_gap_eV": 0.82, "mixing_energy_meV_per_atom": 10.5, "interaction_parameter_eV_per_shared_site": 0.098, "formation_energy_eV_per_atom": -1.151, "net_spin_moment_μB_per_atom": 0.0, "mean_sizes_of_spin_moments_in_atomic_spheres_μB": {"Cr": 2.62, "V": 1.89}, "density_g_per_cm3": 4.04, "volume_Å3_per_atom": 16.59, "volume_above_vegards_law_percent": -0.5, "mean_nearest_neighbour_distances_Å": {"V–S": 2.46, "Cr–S": 2.43}}, "structure": {"cell": {"a": 12.58, "b": 3.452, "c": 6.016, "beta": 117.27}, "sites": [[{"V": 0.5, "Cr": 0.5}, "2a", 0, 0, 0], [{"V": 0.5, "Cr": 0.5}, "4i", 0.2597, 0, 0.2879], ["S", "4i", 0.1183, 0, 0.4511], ["S", "4i", 0.3654, 0, 0.0228]], "relaxed_in": "r²SCAN", "starting_structure": "one between the relaxed V3S4 and Cr3S4, both begun in the structure of V3S4, which is a measured one from the Crystallography Open Database"}, "ground_state": {"method": "r²SCAN", "program": "dft", "energy_above_hull_meV_per_atom": 42}, "notes_on_the_results": {"notes": ["Among measured and predicted phases the hull is of Cr2VS4 (C2/m) and V3S4 (C2/m), and lies 32 meV per atom below the end members in this structure, from which the mixing energy is taken.", "The cell's spins were started in the antiferromagnetic order that was found for Cr3S4. No other start was tried, so a lower state may exist, and a real alloy's spins may be disordered. The mixing energy is taken from each end member's own lowest state, which for V3S4 is antiferromagnetic.", "The structure is the supercell's average, in V3S4's symmetry, and the atoms lie up to 0.16 Å from its sites. A learned potential took the relaxation's first steps, and DFT finished it."]}, "run_times": {"this_property": ["r²SCAN single point, 22 runs: from 7 s (7 atoms, 432 k-points, light settings) to 2.2 min (7 atoms, 768 k-points, spin-polarised) on 4 vCPUs, summing to 11 min.", "r²SCAN single point, 37 runs (spin-polarised): from 4 s (7 atoms, 450 k-points, light settings) to 6.1 min (56 atoms, 112 k-points) on 16 vCPUs, summing to 14 min.", "r²SCAN single point (14 atoms, 192 k-points, spin-polarised, light settings): 3 s on one H100 GPU.", "r²SCAN relaxation, 11 runs (spin-polarised): from 7 s (7 atoms, 384 k-points, 2 steps) to 7.6 min (56 atoms, 48 k-points, 6 steps) on 16 vCPUs, summing to 11 min.", "r²SCAN relaxation (7 atoms, 384 k-points, spin-polarised, 6 steps): 43 s on 4 vCPUs (Intel Xeon 6975P-C).", "r²SCAN single point with band energies, 6 runs (spin-polarised): from 15 s (14 atoms, 432 k-points, bands at 37 k-points) to 12 min (56 atoms, 112 k-points, bands at 156 k-points) on 16 vCPUs, summing to 22 min.", "r²SCAN single point with band energies (14 atoms, 432 k-points, bands at 30 k-points, spin-polarised): 1.9 min on 4 vCPUs (Intel Xeon Platinum 8488C).", "The learned potential PET-OMat, first guess at the structure, which DFT may not use (7 atoms): 8 s on 4 vCPUs (Intel Xeon).", "The learned potential PET-OMat, relaxations of the shaken end members, with the choice of their supercell (56 atoms): 18 s on 4 vCPUs (Intel Xeon).", "icet and the learned potential PET-OMat, search for a special quasirandom structure, and its relaxation to start DFT from (56 atoms): 29 s on 4 vCPUs (Intel Xeon).", "HSE06 single point with band energies, 2 runs (56 atoms, 6 k-points, spin-polarised): 5.0 min (bands at 5 k-points) and 8.1 min (bands at 7 k-points) on 32 vCPUs (AMD EPYC).", "PBEsol+U single point, 6 runs (56 atoms, 6 k-points, spin-polarised): 32 to 45 s each on 16 vCPUs (AMD EPYC), summing to 3.8 min.", "PBEsol+U search for the lowest filling of the orbitals (56 atoms, 6 k-points, spin-polarised, light settings): 5.7 min on 16 vCPUs (AMD EPYC).", "HSE06 single point with band energies (56 atoms, 6 k-points, bands at 5 k-points, spin-polarised): 50 min on 32 vCPUs (AMD EPYC).", "Together these used 50 vCPU-hours and 3 s of an H100.", "Its runs, timed or not, include those on its pure end members."]}}